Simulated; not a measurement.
{"formula": "Y2Pt2Bi", "space_group": "P4/mbm", "property": "relaxed structure and formation energy", "method": {"name": "r²SCAN", "program": "dft", "known_error": "On compounds other than oxides and halides in our tests, it missed measured formation enthalpies by 0.06 eV per atom and volumes by 1.6% on average. Its competing phases and elements may have used any of our builds. Put on one zero, their energies agreed within 0.13 meV per atom in nine of ten, but about one magnetic run in fifty ended in another state."}, "notes": ["A learned potential took the relaxation's first steps, and DFT finished it. No distortion of lower symmetry was looked for, except any that an order of spins or orbitals brings, so the crystal may be unstable against one.", "The values with spin–orbit coupling rest on a further run, with no atom moved. All the others leave it out. In our tests on four compounds of Pb, formation energies lay 0.12 eV per atom below measured enthalpies on average without the coupling, and 0.03 below with it.", "The hull is built from a list of measured and predicted phases of these elements, in the same method. Most of those were relaxed by a learned potential and then loosely by DFT, which in a few left the potential's cell as it was.", "In our tests the cohesive energies of 22 transition metals missed by 0.4 eV per atom on average, and a compound carries its elements' errors in proportion.", "Without spin–orbit coupling, which lowers free atoms of Tl, Pb, Bi and Po, the cohesive energy is too high.", "The states at the Fermi level are averaged over about 0.1 eV.", "The formation energy is relative to hcp Y (ferromagnetic in r²SCAN, unlike the real metal; the moments lower that metal by about 40 meV per Y atom), fcc Pt and rhombohedral Bi.", "Our list of phases has no other structure of this formula, so none was compared."], "structure": {"cell": {"a": 7.962, "c": 3.588}, "sites": [["Y", "4g", 0.1679, 0.6679, 0], ["Pt", "4h", 0.3747, 0.8747, 0.5], ["Bi", "2b", 0, 0, 0.5]], "relaxed_in": "r²SCAN", "before_relaxation": {"source": "a calculated one from the Alexandria database", "space_group": "P4/mbm", "cell": {"a": 8.012, "c": 3.615}, "sites": [["Y", "4g", 0.1673, 0.6673, 0], ["Pt", "4h", 0.3747, 0.8747, 0.5], ["Bi", "2b", 0, 0, 0.5]]}}, "values": {"formation_energy_eV_per_atom": -1.163, "energy_above_hull_meV_per_atom": 79, "cohesive_energy_eV_per_atom": 5.54, "band_gap_eV": 0.0, "states_at_fermi_level_per_eV_per_atom": 0.43, "unenhanced_sommerfeld_coefficient_mJ_per_K2_per_mol_of_atoms": 1.01, "density_g_per_cm3": 11.34, "volume_Å3_per_atom": 22.75, "magnetic_order": "none", "formation_energy_with_spin_orbit_eV_per_atom": -1.107, "band_gap_with_spin_orbit_eV": 0.0, "states_at_fermi_level_with_spin_orbit_per_eV_per_atom": 0.48, "dimensions_of_bonding": 3, "is_polar": false, "nearest_neighbours_Å": {"Pt–Pt": 2.82, "Y–Pt": 2.94, "Pt–Bi": 3.15}, "neighbours": {"Y": "6 Pt (2 at 2.94 and 4 at 2.96 Å), 4 Bi at 3.46 Å and 2 Y at 3.59 Å", "Pt": "1 Pt at 2.82 Å, 6 Y (2 at 2.94 and 4 at 2.96 Å) and 2 Bi at 3.15 Å", "Bi": "4 Pt at 3.15 Å, 8 Y at 3.46 Å and 2 Bi at 3.59 Å"}, "lowest_mixture_of_other_formulas": [{"formula": "YPtBi", "space_group": "F-43m", "share_of_atoms": 0.6, "formation_energy_eV_per_atom": -1.168, "structure_is_from": "the Materials Project"}, {"formula": "YPt", "space_group": "Pnma", "share_of_atoms": 0.4, "formation_energy_eV_per_atom": -1.351, "structure_is_from": "the Materials Project"}], "energy_above_that_mixture_meV_per_atom": 79}, "notes_on_the_results": {"notes": ["No lower state came from starting with parallel or opposed spins."]}, "run_times": {"relaxation_and_ground_state": ["The learned potential PET-MAD, first guess at the structure, which DFT may not use (10 atoms): 16 s on 4 vCPUs (AMD EPYC).", "r²SCAN single point, 9 runs (10 atoms): from 9 s (160 k-points, light settings) to 28 s (160 k-points, spin-polarised, light settings) on 4 vCPUs (AMD EPYC), summing to 2.4 min.", "r²SCAN single point, 3 runs (20 atoms, 96 k-points, spin-polarised, light settings): 11 to 16 s each on 16 vCPUs (AMD EPYC), summing to 40 s.", "r²SCAN relaxation (10 atoms, 160 k-points, 5 steps): 22 s on 4 vCPUs (AMD EPYC).", "r²SCAN single point with band energies (10 atoms, 192 k-points, bands at 118 k-points): 12 s on 16 vCPUs (AMD EPYC).", "r²SCAN single point with density of states (10 atoms, 108 k-points, 864-point k-mesh for the density of states): 23 s on 4 vCPUs (AMD EPYC).", "r²SCAN+SOC single point with density of states (10 atoms, 108 k-points, 864-point k-mesh for the density of states): 23 s on 16 vCPUs (AMD EPYC).", "Together these used 33 vCPU-minutes."]}}